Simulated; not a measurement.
{"formula": "SmSbTe", "space_group": "P4/nmm", "property": "Seebeck coefficient against doping and temperature", "of": {"carriers": "electrons"}, "method": {"name": "Boltzmann equation at a constant relaxation time, on HSE06's bands without spin–orbit coupling, as our own script fitted them to its levels and r²SCAN's", "program": "Our DFT code and BoltzTraP2 26.3.1", "known_error": "In our tests on five undoped semimetals at 300 K, it had the wrong sign in two, and missed the measured coefficients by 8 to 79 μV/K, while it gave another, Fe₂VAl, a false gap of about 1 eV. In later tests with our DFT code on ScAs and WSi₂, whose bands overlap by over 1 eV, it had the right signs, and missed their small coefficients by up to 7 μV/K. Our only test on a doped crystal whose bands overlap by over 0.1 eV in r²SCAN was Cu₃SbSe₄, which is really a semiconductor, and there it missed measured coefficients by up to 370 μV/K. Those tests were with spin–orbit coupling."}, "notes": ["BoltzTraP2 interpolated the bands from 640 k-points that symmetry leaves distinct, and misses further points near the edges by about 28 meV.", "Each mass is that of one parabolic band with as many electrons and the same conductivity or Seebeck coefficient. Those are of the electrons alone, and count the undoped crystal's own among them.", "While one sign of carrier conducts, the coefficient depends on how the relaxation time changes with energy, and not on its length. The second set of values has scattering in proportion to the density of states, which in doped crystals missed measurements by more, nearly always falling short, and sometimes had the wrong sign. Among undoped semimetals it had the measured sign in CoSi, NbP, NbAs, TaAs and ScAs, but on r²SCAN's bands not in Fe₂VAl.", "Doping only moves the Fermi level in the static crystal's bands, which is crude at 10²¹ per cm³. Phonon drag and polarons are left out, and whether the crystal can be so doped or so heated isn't calculated.", "The remaining notes are on the crystal's structure and ground state.", "Sm is calculated as trivalent, with its 4f electrons held in the core, so their moment and levels are left out. Its PAW file is pslibrary's, regenerated with an added f projector that was set by agreement with VASP.", "Sm's empty 4f level may really lie below the conduction band, and narrow the gap.", "The ground state's values with spin–orbit coupling are our DFT code's without it, plus the changes that VASP finds in r²SCAN, since our DFT code can't add it with our PAW files that hold 4f electrons in the core."], "caution": "Some of these results are doubtful; see the notes after them.", "structure": {"origin_choice": 2, "cell": {"a": 4.285, "c": 9.423}, "sites": [["Sm", "2c", 0.25, 0.25, 0.2758], ["Sb", "2a", 0.75, 0.25, 0], ["Te", "2c", 0.25, 0.25, 0.6234]], "relaxed_in": "r²SCAN+rVV10", "starting_structure": "a calculated one from the Materials Project"}, "values": {"seebeck_coefficient_microvolt_per_K": null}, "ground_state": {"method": "r²SCAN+rVV10", "program": "our DFT code", "energy_above_hull_meV_per_atom": 0, "magnetic_order_without_4f_moments": "none"}, "notes_on_the_results": {"notes": ["The interpolation misses further points near the edges by about 28 meV, which is more than our check allows. So the figures are only a guide, and aren't counted as this crystal's values.", "The bands are r²SCAN's, corrected by a fit to HSE06's own levels at 79 k-points. Near the edges the fit misses a point that is left out of it by about 10 meV, on average.", "The bands have an overlap of 0.34 eV, against an overlap of 0.26 eV in r²SCAN. A narrow gap or an overlap can change much with the method, and these results with it. The 4f electrons of Sm are held in the core. That leaves out their moments, which would scatter the carriers, and their levels, which may lie in the gap and trap them.", "Within 0.3 eV of their bottom, the conduction bands have minima at a point near k = (0.44, 0.01, 0) (8 valleys), at a point near k = (0.38, 0.06, 0.04) (16 valleys, 0.11 eV higher) and at a point near k = (0.31, 0.11, 0) (8 valleys, 0.20 eV higher). Here k is in the reciprocal axes of the conventional cell. Valleys with a barrier of under 15 meV between them count as one.", "These bands leave out spin–orbit coupling, which our DFT code can't give with the PAW files that we made to hold 4f in the core. It would change the coefficient wherever it splits or moves a band's edge. In VASP's r²SCAN, the bands have an overlap of 0.31 eV with it, and an overlap of 0.34 eV without.", "If the real crystal has a gap, even HSE06 may leave it too narrow or closed, since the structure was relaxed without one, which can move the bonds that set it.", "The undoped crystal's own electrons and holes change the coefficient by 10 μV/K or more up to 10²⁰ per cm³ at 300 K, up to 10²⁰ at 600 K and up to 10²⁰ at 900 K, and the second set's often at heavier doping and lower temperature too. Those values, of which some even have their sign reversed, hang on the overlap, and on giving electrons and holes the same relaxation time.", "The undoped values hang on the overlap, and the coefficient above all on the assumption that electrons and holes have the same relaxation time. At 300 and 600 K the two sets disagree even in its sign, so the bands alone don't settle it.", "The values without an axis are for grains of all orientations side by side. It can conduct under 5% as well along c as it does at best, so the coefficient there is of little use, and a few carriers of the other sign can set it.", "The highest power factor is sought among the dopings of 10¹⁷ to 10²¹ per cm³ that give the coefficient the carriers' own sign, and leave the Fermi level within 0.5 eV of the overlap. At 300, 600 and 900 K its coefficient is under 100 μV/K in size, so the carriers' own conduction of heat would leave a poor thermoelectric."]}, "run_times": {"this_property": ["Our DFT code, r²SCAN single point, 2 runs (6 atoms): 7 s (64 k-points) and 23 s (216 k-points) on 4 vCPUs (Intel Xeon).", "Our DFT code, r²SCAN single point with band energies, 8 runs (6 atoms): from 10 s (100 k-points, bands at 12 k-points) to 42 s (100 k-points, bands at 129 k-points) on 4 vCPUs (Intel Xeon), summing to 2.7 min.", "Our DFT code, r²SCAN single point with band energies, 3 runs (6 atoms): from 7 s (100 k-points, bands at 259 k-points) to 11 s (128 k-points, bands at 417 k-points) on 16 vCPUs (AMD EPYC), summing to 26 s.", "Gaussian-process model of a hybrid's correction to the bands, 4 runs: 2 to 3 s each on 4 vCPUs (AMD EPYC), summing to 9 s.", "Our DFT code, HSE06 single point with band energies, 3 runs (6 atoms, 75 k-points, light settings): from 1.9 min (bands at 20 k-points) to 3.3 min (bands at 27 k-points) on 16 vCPUs (AMD EPYC), summing to 7.4 min.", "BoltzTraP2, band interpolation and Boltzmann transport (6 atoms, 6 bands, 640 irreducible k-points): 17 s on 4 vCPUs (AMD EPYC).", "BoltzTraP2, band interpolation and search for valleys (6 atoms, 6 bands, 640 irreducible k-points): 15 s on 4 vCPUs (AMD EPYC).", "Together these used 2.3 vCPU-hours."]}}